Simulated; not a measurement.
{"formula": "GaMoO4", "space_group": "I4_1md", "property": "piezoelectric response", "method": {"name": "r²SCAN+U (U = 2.7 eV on Mo), from the Berry phases and stresses of strained cells, the Born charges and the vibrations at Γ, at 0 K, with those charges from Berry phases, and with the electronic permittivity in HSE06, in its magnetic order", "program": "dft", "known_error": "In our tests of r²SCAN on three crystals like wurtzite, d₃₃ was 2 to 20% from the measured one, and a soft crystal's coefficients, or those whose electrons' and atoms' parts largely cancel, can be much further off; none of those tests was on a magnet."}, "notes": ["The coefficients are the independent ones of one domain, in Voigt's notation, with x along a and y in the plane of a and b. e is for a held strain, and d for a free crystal.", "The remaining notes are on the crystal's structure and ground state.", "The gap in r²SCAN+U may be too narrow, but a U on Mo or W can also open a gap in a crystal that is really a metal.", "r²SCAN+U can choose the wrong magnetic order, or give one to a crystal that really has none.", "A U can give moments to a compound with one d electron that really has none, as it does the metal SrVO₃, and VO₂, whose ions really pair."], "caution": "Some of these results are doubtful; see the notes after them.", "values": {"largest_longitudinal_e_C_per_m2": 2.25, "largest_longitudinal_d_pC_per_N": 7.4, "largest_shear_d_pC_per_N": 6.8, "size_of_hydrostatic_d_pC_per_N": 4.7, "largest_longitudinal_g_mV_m_per_N": 41.4, "largest_thickness_coupling_k2_percent": 7.9, "largest_shear_thickness_coupling_k2_percent": 2.2, "largest_clamped_film_e31f_C_per_m2": 0.84, "largest_harvesting_figure_GPa": 2.9, "e_C_per_m2": {"e15": 0.07, "e31": -0.54, "e33": -2.25}, "d_pC_per_N": {"d15": 0.6, "d31": 1.3, "d33": -7.4}, "elastic_constants_GPa": {"C11": 410, "C12": 81.8, "C13": 162, "C33": 362, "C44": 118, "C66": 59.1}}, "structure": {"cell": {"a": 6.411, "c": 6.196}, "sites": [["Ga", "4a", 0, 0, 0], ["Mo", "4a", 0, 0, 0.4819], ["O", "8b", 0, 0.1938, 0.2479], ["O", "8b", 0, 0.206, 0.7631]], "relaxed_in": "r²SCAN+U (U = 2.7 eV on Mo)", "starting_structure": "a calculated one from the Alexandria database"}, "ground_state": {"method": "r²SCAN+U", "program": "dft", "energy_above_hull_meV_per_atom": 20, "magnetic_order": "antiferromagnetic"}, "notes_on_the_results": {"notes": ["Perturbation theory here doesn't take r²SCAN with spin, so the electronic permittivity, on which k² and g rest in part, is HSE06's. The field's k-mesh was a little too coarse. So HSE06's response is corrected by half of the change that PBEsol+U shows from that mesh to a converged one, since HSE06's electronic permittivity changed by about that share in our tests. Uncorrected, the mean electronic permittivity is 5.23. In our tests HSE06's electronic permittivity was 5% below the measured one in MnO, and 7 to 25% below PBEsol+U's in four oxides.", "The longitudinal e is largest in size along c, at −2.25 C/m². Of that, 0.00 comes from the electrons with the atoms held, and −2.25 from the atoms' shifts, to which the vibration at 259 cm⁻¹ (79% O and 21% Mo, by kinetic energy) gives −1.84.", "A plate's most nearly longitudinal thickness vibration has a coupling k² of up to 7.9%, with the plate's normal along c. Along it, the static permittivity with the cell held is 18.5, and the stiffness against stretching is 362 GPa. A shear thickness vibration's k² is up to 2.2%, with the normal along (x, y, z) = (0.53, 0.00, 0.85). Its motion is along (x, y, z) = (0.83, 0.00, −0.56), with an e of 0.71 C/m² in size and a stiffness at zero field of 113 GPa. The static permittivity along that normal is 22.1.", "In a film that its substrate holds in the plane, the transverse coefficient e₃₁,f, which is the charge on its faces for a stretch in the plane, is up to 0.84 C/m² in size, with the film's normal along (x, y, z) = (0.60, 0.60, 0.54). With that normal, e₃₁,f is −0.84 C/m² for a stretch along (x, y, z) = (−0.38, −0.38, 0.84), against −0.13 for one across that. Of the −0.84, −0.09 comes from the electrons with the atoms held, and −0.75 from the atoms' shifts, to which the vibration at 259 cm⁻¹ (79% O and 21% Mo, by kinetic energy) gives −0.63. The harvesting figure e₃₁,f²/ε is up to 2.9 GPa, with the normal along (x, y, z) = (0.82, 0.00, 0.57), where e₃₁,f is 0.83 C/m² in size and the film's relative permittivity is 27.4.", "In size, the largest longitudinal d is 7.4 pC/N, along c. The largest voltage coefficient g of a plate with electrodes on its faces, which is d over the free crystal's permittivity, both along its normal, is 41.4 mV m/N, along c. The largest shear coefficient of any cut is 6.8 pC/N in size, with the field along any direction 35° from c, and the shear in a plane that contains the field. The hydrostatic coefficient, which is the polarisation that an equal pressure on all sides gives, is 4.7 pC/N in size. For a field along the polar axis, in whichever sense gives the larger result, the least of the three principal strain coefficients is −1.3 pC/N.", "For comparison, the crystal was relaxed again and calculated wholly in PBEsol, with a U of 4.38 eV on Mo. Its volume there is 0.2% smaller. That gives a largest longitudinal e of 1.99 C/m² and d of 6.6 pC/N. That relaxation, and any run in PBEsol with phonons or Berry phases, count in this record's times, but not in its values."]}, "run_times": {"this_property": ["r²SCAN+U finite-difference Γ-point phonons with their ground state (12 atoms, 5×5×5 k-mesh, spin-polarised): 5.3 min on 16 vCPUs (AMD EPYC).", "r²SCAN+U single point with Berry-phase polarisation, 10 runs (12 atoms, spin-polarised): from 63 s (5×5×5 k-mesh) to 90 s (6×6×6 k-mesh) on 4 vCPUs (AMD EPYC), summing to 14 min.", "r²SCAN+U single point with Berry-phase polarisation, 10 runs (12 atoms, 6×6×6 k-mesh, spin-polarised): 35 to 63 s each on 16 vCPUs (AMD EPYC), summing to 7.9 min.", "HSE06 single point (12 atoms, 32 k-points, spin-polarised): 49 s on 16 vCPUs (AMD EPYC).", "HSE06 DFPT permittivity and Born charges with their ground state (12 atoms, 32 k-points, spin-polarised): 10 min on 16 vCPUs (AMD EPYC).", "PBEsol+U single point, 8 runs (12 atoms, spin-polarised): from 7 s (45 k-points, light settings) to 27 s (7×7×7 k-mesh) on 4 vCPUs (AMD EPYC), summing to 1.7 min.", "PBEsol+U search for the lowest filling of the orbitals, 3 runs (12 atoms, 3×3×3 k-mesh, spin-polarised, light settings): 5 to 20 s each on 4 vCPUs (AMD EPYC), summing to 31 s.", "PBEsol+U single point with band energies, 2 runs (12 atoms, 7×7×7 k-mesh, bands at 98 k-points, spin-polarised): 15 to 16 s each on 16 vCPUs (AMD EPYC).", "PBEsol+U single point with band energies, 2 runs (12 atoms, 7×7×7 k-mesh, bands at 19 k-points, spin-polarised): 25 to 29 s each on 4 vCPUs (AMD EPYC).", "PBEsol+U DFPT permittivity and Born charges with their ground state (12 atoms, 32 k-points, spin-polarised): 2.1 min on 4 vCPUs (AMD EPYC).", "PBEsol+U DFPT permittivity and Born charges with their ground state (12 atoms, 5×5×5 k-mesh, 6×6×6 k-mesh for the field's response in a reduced basis, 8×8×8 k-mesh for the sum of the electric susceptibility, spin-polarised): 2.2 min on 16 vCPUs (AMD EPYC).", "PBEsol+U relaxation (12 atoms, 72 k-points, spin-polarised, 7 steps): 23 s on 4 vCPUs (AMD EPYC).", "PBEsol+U DFPT Γ-point phonons, permittivity and Born charges with their ground state (12 atoms, 5×5×5 k-mesh, 6×6×6 k-mesh for the field's response in a reduced basis, 8×8×8 k-mesh for the sum of the electric susceptibility, spin-polarised): 7.3 min on 16 vCPUs (AMD EPYC).", "PBEsol+U single point with Berry-phase polarisation, 5 runs (12 atoms, 5×5×5 k-mesh, spin-polarised): 44 to 62 s each on 4 vCPUs (AMD EPYC), summing to 4.7 min.", "Together these used 11 vCPU-hours."]}}